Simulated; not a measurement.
{"formula": "ScTiPd2", "space_group": "Fm-3m", "property": "orbital make-up of the electronic states", "method": {"name": "r²SCAN, with Löwdin's projections of the states", "program": "our DFT code", "known_error": "In our tests on 61 crystals, our DFT code and VASP agreed within 0.05 eV on a centre and 1 point on a share nine times in ten, but another choice of orbitals often changes a share by 10 to 60% of itself, and typically moves a centre by 0.1 eV, or by 0.3 for an early metal's d and 0.7 for a metal's p."}, "notes": ["Our DFT code projects the states on free atoms' orbitals, made orthogonal by Löwdin's method, and our own script averages over energy, so counts and shares are approximate.", "A shell's centre is the mean energy of the middle 80% of its filled states, over all its element's atoms, and its marks are the means around their 10% and 90% points. Its count includes its share of the bonds, so a formally empty shell has one too.", "Energies are from the Fermi level, and states are counted down to −12 eV, or −17 for Sc 3d and Ti 3d. A shell may have gaps between its marks, so its centre is a mean and needn't be a level. Weight in a distant band can pull a mark far out, and the centre too.", "Densities of states are of both spins, and are converged to about 5%, except beside narrow peaks and in dips. Those at the Fermi level are averaged over about 0.1 eV, so beside a steep edge they take in its tail.", "The rest of the states lies in shells that aren't named, such as most elements' outer s, or in no orbital, as between the atoms. Most metals' empty p shells aren't projected on, so their neighbours' counts and shares take in part of that weight.", "The d shell of Sc is wide enough to take in part of the neighbours' states, so its weight in the filled states and at the Fermi level can be too high."], "caution": "The crystal's structure or ground state is in some doubt; see the notes after the results.", "structure": {"cell": {"a": 6.453}, "sites": [["Sc", "4a", 0, 0, 0], ["Ti", "4b", 0.5, 0.5, 0.5], ["Pd", "8c", 0.25, 0.25, 0.25]], "relaxed_in": "r²SCAN", "starting_structure": "a calculated one from the Alexandria database"}, "values": {"filled_shells": {"Sc 3d": {"electrons_per_atom": 1.8, "centre_eV": -2.71, "lower_mark_eV": -4.9, "upper_mark_eV": -0.3}, "Ti 3d": {"electrons_per_atom": 2.8, "centre_eV": -1.92, "lower_mark_eV": -4.6, "upper_mark_eV": -0.2}, "Pd 4d": {"electrons_per_atom": 9.3, "centre_eV": -3.88, "lower_mark_eV": -4.9, "upper_mark_eV": -2.5}}, "states_at_the_fermi_level_per_eV_per_atom": 0.95, "mean_states_per_eV_per_atom_in_ranges_from_the_fermi_level": {"−1.5 to 0 eV": 0.61, "−0.3 to 0 eV": 0.8, "0 to 0.3 eV": 1.42, "0 to 1.5 eV": 1.43}, "shares_at_the_fermi_level_percent": {"Ti 3d": 51, "Sc 3d": 19, "Pd 4d": 14, "the rest": 17}, "states_at_the_fermi_level_per_eV_per_atom_of_its_element": {"Sc 3d": 0.71, "Ti 3d": 1.93, "Pd 4d": 0.26}}, "ground_state": {"method": "r²SCAN", "program": "our DFT code", "energy_above_hull_meV_per_atom": 92, "magnetic_order": "antiferromagnetic"}, "notes_on_the_results": {"notes": ["Within 1.5 eV of the Fermi level the density of states, per eV and atom and averaged over about 0.1 eV, is highest (1.70) at +0.95 eV. Within 1.5 eV of the Fermi level it is lowest (0.36) at −1.20 eV.", "The remaining notes are on the crystal's structure and ground state.", "DFT often gives a metal weak moments that the real one lacks, so this one's may not be real.", "In its magnetic order, a distortion strains the crystal by up to 0.6%, which is averaged out in the structure that is given."]}, "run_times": {"this_property": ["Our DFT code, r²SCAN single point with density of states (8 atoms, 9×9×9 k-mesh, 17×17×17 k-mesh for the density of states, spin-polarised): 25 s on 16 vCPUs (AMD EPYC)."]}}